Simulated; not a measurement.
{"formula": "Ru5GaAl4", "space_group": "P4/mmm", "property": "Bader charges", "method": {"name": "r²SCAN, with Bader's analysis of the density", "program": "our DFT code", "known_error": "In our tests on over 100 crystals, our DFT code's and VASP's mean charges of an element differed by 0.01 e in the median, and by about 0.3 e at most, in perchlorates, where our DFT code's match a calculation with all the electrons."}, "notes": ["Sites are numbered by element in the order of the structure's list, and are given only where an element's atoms differ by 0.05 e or more.", "A Bader charge is not an oxidation state: in a salt it's usually smaller, and in an alloy it also counts how the atoms share the space.", "Our own script averages the atoms' charges, and gives any maximum of the density on a bond between two like atoms of a non-metal or metalloid to those atoms.", "Electrons between the atoms, as in an electride, count as an atom's unless the density has a maximum there."], "structure": {"cell": {"a": 2.986, "c": 14.923}, "sites": [["Ru", "1a", 0, 0, 0], ["Ru", "2g", 0, 0, 0.1995], ["Ru", "2g", 0, 0, 0.3998], ["Ga", "1d", 0.5, 0.5, 0.5], ["Al", "2h", 0.5, 0.5, 0.0997], ["Al", "2h", 0.5, 0.5, 0.2989]], "relaxed_in": "r²SCAN", "starting_structure": "a calculated one from the Open Quantum Materials Database"}, "values": {"mean_charges_e": {"Ru": -1.76, "Ga": 0.52, "Al": 2.07}, "charges_of_unlike_sites_e": {"Ru1": -2.07, "Ru2": -2.07, "Ru3": -1.3}, "mean_basin_volumes_Å3": {"Ru": 20.5, "Ga": 10.8, "Al": 4.9}}, "ground_state": {"method": "r²SCAN", "program": "our DFT code", "energy_above_hull_meV_per_atom": 2, "magnetic_order": "none"}, "run_times": {"this_property": ["Our DFT code, r²SCAN single point with Bader charges (10 atoms, 676 k-points): 19 s on 4 vCPUs (AMD EPYC)."]}}